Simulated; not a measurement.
{"formula": "K3YF6", "space_group": "P2_1/c", "property": "relaxed structure and ground state", "method": {"name": "vdW-DF-cx", "program": "VASP 6.6.1", "in_general": "The crystal is relaxed with density functional theory in VASP, a plane-wave PAW code, using vdW-DF-cx, a nonlocal van der Waals functional, with spin. DFT starts from a learned potential's guess (PET-MAD or PET-OMat) where that lies near the starting structure, and from the starting structure too where the guess goes far. A few collinear magnetic orders are tried wherever a moment survives, and the relaxation keeps the starting symmetry unless such an order lowers it. All this is at 0 K, for perfectly ordered crystals, without zero-point energy, spin–orbit coupling or a Hubbard U. VASP gives the energies, forces and stresses, and our own optimiser moves the atoms and the cell, with the stress corrected for the finite cutoff."}, "values": {"volume_Å3_per_atom": 18.86, "density_g_per_cm3": 2.82, "formation_energy_eV_per_atom": -3.416, "band_gap_eV": 6.84, "least_direct_gap_eV": 6.93, "magnetic_order": "none"}, "structure": {"cell": {"a": 6.319, "b": 6.604, "c": 10.944, "beta": 124.34}, "sites": [["K", "2a", 0, 0, 0], ["K", "4e", 0.2247, 0.0547, 0.7438], ["Y", "2d", 0.5, 0, 0.5], ["F", "4e", 0.1706, 0.178, 0.4491], ["F", "4e", 0.2548, 0.7319, 0.425], ["F", "4e", 0.3953, 0.0613, 0.2767]], "relaxed_in": "vdW-DF-cx", "starting_structure": "a calculated one from the Materials Project", "before_relaxation": {"space_group": "P2_1/c", "cell": {"a": 6.282, "b": 6.567, "c": 10.779, "beta": 124.17}, "sites": [["K", "2a", 0, 0, 0], ["K", "4e", 0.2237, 0.0563, 0.7431], ["Y", "2d", 0.5, 0, 0.5], ["F", "4e", 0.1695, 0.1776, 0.4501], ["F", "4e", 0.252, 0.7318, 0.4235], ["F", "4e", 0.3944, 0.0634, 0.2741]]}}, "notes_on_the_results": {"notes": ["Relaxed K₃YF₆: space group P2_1/c, 20 atoms in the primitive cell, 18.86 Å³ per atom, 2.82 g/cm³", "Neighbours: K1 has 6 F (2 at 2.58, 2 at 2.65 and 2 at 2.67 Å) [KF₆ octahedron, angles 83 to 97°]. K2 has 8 F at 2.65 to 3.45 Å [1 more F at 3.87 Å]. Y has 6 F (2 at 2.17 and 4 at 2.18 Å) [YF₆ octahedron]. F1 has 1 Y at 2.17 Å and 4 K (2 at 2.58 to 2.67 and 2 at 3.02 to 3.15 Å). F2 has 1 Y at 2.18 Å and 4 K (2 at 2.67, 1 at 2.88 and 1 at 3.45 Å). F3 has 1 Y at 2.18 Å and 3 K (2 at 2.65 and 1 at 2.70 Å). The shortest K–K distance is 3.68 Å and K–Y 3.75 Å.", "Formation energy: −3.416 eV per atom, from bcc K (space group Im-3m), hcp Y (space group P6_3/mmc) and F₂ molecules.", "Magnetism: no moments survive from a start with parallel spins.", "Band gap (vdW-DF-cx): 6.84 eV, indirect, from the zone-boundary point k = (0.5, 0, 0) to Γ. The least direct gap is 6.93 eV, at Γ. Here k is in the reciprocal axes of the conventional cell."]}, "run_times": {"this_calculation": ["VASP, vdW-DF-cx single point, 2 runs (20 atoms): 2.1 min (60 k-points) and 12 min (18 k-points, spin-polarised, light settings) on 32 vCPUs (AMD EPYC).", "The learned potential PET-OMat, finite-difference Hessian to precondition DFT's relaxation (20 atoms): 13 s on 4 vCPUs (AMD EPYC).", "VASP, vdW-DF-cx relaxation (20 atoms, 18 k-points, 3 steps): 4.4 min on 32 vCPUs (AMD EPYC).", "VASP, vdW-DF-cx single point with band energies (20 atoms, 24 k-points, bands at 124 k-points): 4.5 min on 32 vCPUs (Intel Xeon).", "Together these used 12 vCPU-hours."]}}